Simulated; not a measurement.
{"formula": "TbSF", "space_group": "P4/nmm", "property": "point defect", "of": {"defect": "interstitial Tb"}, "method": {"name": "DD-RSH-CAM supercell at one k-point, with the atoms held where r²SCAN left them after a search in PBEsol, and corrected for its size, with the 4f electrons of Tb held in the core, as many as Tb³⁺ has", "program": "VASP 6.6.1, with our DFT code for the band gap and the permittivities, and pydefect 0.10.1 for the correction", "known_error": "This sort of defect wasn't checked systematically, but donors' levels deeper than 0.1 eV were 0.4 eV from measured ones on average, and anion vacancies' 0.2 eV; any level at which the 4f shell of Tb gains or loses an electron is missing, and so is any charge that needs one."}, "notes": ["Charges from +3 to +1 were calculated, in a supercell of 48 atoms whose images lie 10.2 Å apart. There, at one mean-value k-point, away from Γ, VASP relaxed six defect structures with PBEsol, and then, with r²SCAN, the best at each charge that the defect held. A relaxation stops, often at its first step in the second functional, once it is predicted to gain under 4 meV more in the first or 8 meV in the second, and that gain is counted. One that runs out of steps may have up to 50 meV left. The size correction (after Kumagai and Oba) uses a static permittivity of 13.9 to 15.7 by axis.", "VASP then ran DD-RSH-CAM on two of the defect's structures and on the perfect cell, with the atoms held. Those are the states that were stable in r²SCAN or might become so, and the hybrid hasn't tested any other charge. The valence-band top is the perfect cell's highest level, moved by r²SCAN's step from its k-point to the true top, and the gap of 2.6 eV is DD-RSH-CAM's by our DFT code. The 4f electrons of Tb are held in the core, so any band edge, level or trapping that they would bring is left out. DD-RSH-CAM's share of exact exchange falls from 100% at short range to 19% at long range, which is the inverse of the crystal's electronic permittivity, and is half way between at 0.3 Å.", "Only its likeliest places were calculated, so a lower one may have been missed. Only the nearest neighbours are listed, so longer bonds may be left out.", "A shallow level's depth isn't the hybrid's own, since the model takes its mass and permittivity from the study in r²SCAN. In our tests on seven alkali halides, DD-RSH-CAM's gap was within 0.45 eV of the measured one in five, and 0.8 and 1.3 eV too wide in the two fluorides. So this gap may be too wide, and levels may lie nearer one edge or both than is given.", "The remaining notes are on the crystal's structure and ground state.", "Tb is calculated as trivalent, with its 4f electrons held in the core, so their moment and levels are left out. Its PAW file is pslibrary's, regenerated with an added f projector that was set by agreement with VASP.", "Tb's filled 4f level can really lie above the anions' bands, and narrow the gap greatly.", "The gap in r²SCAN is typically 20 to 30% too narrow, by our tests."], "caution": "Some of these results are doubtful; see the notes after them.", "values": {"host_band_gap_eV": 2.64, "stable_charges": [3, 2, 1, 0], "further_charges_may_be_stable": true, "transition_levels": [{"charges": "+3/+2", "above_valence_band_eV": 2.43, "below_conduction_band_eV": 0.21, "kind": "shallow donor"}, {"charges": "+2/+1", "above_valence_band_eV": 2.55, "below_conduction_band_eV": 0.09, "kind": "shallow donor"}, {"charges": "+1/0", "above_valence_band_eV": 2.61, "below_conduction_band_eV": 0.02, "kind": "shallow donor"}]}, "structure": {"origin_choice": 2, "cell": {"a": 3.791, "c": 6.813}, "sites": [["Tb", "2c", 0.25, 0.25, 0.2265], ["S", "2c", 0.25, 0.25, 0.6459], ["F", "2a", 0.75, 0.25, 0]], "relaxed_in": "r²SCAN", "starting_structure": "a measured one from the Crystallography Open Database"}, "ground_state": {"method": "r²SCAN", "program": "our DFT code", "energy_above_hull_meV_per_atom": 0, "magnetic_order_without_4f_moments": "none"}, "notes_on_the_results": {"notes": ["As the Fermi level rises through the gap, the defect's charge goes from +3 to +2, then +1, then 0. (+3/+2) is shallow: no deeper state of its electron was found, and a hydrogen-like model with a calculated band mass of 0.39 free-electron masses binds it by roughly 0.21 eV. (+2/+1) is shallow: no deeper state of its electron was found, and a hydrogen-like model with a calculated band mass of 0.39 free-electron masses binds it by roughly 0.092 eV. (+1/0) is shallow: no supercell had that charge, and a hydrogen-like model with a calculated band mass of 0.39 free-electron masses binds it by roughly 0.023 eV. No negative state was found to be stable in the gap.", "Counting from the valence-band top, the study from r²SCAN's energies, in HSE06's gap of 2.2 eV, has (+3/+2) shallow, about 0.21 eV from the conduction-band bottom by a hydrogen-like model; (+2/+1) shallow, about 0.092 eV from the conduction-band bottom by a hydrogen-like model; (+1/0) shallow, about 0.023 eV from the conduction-band bottom by a hydrogen-like model.", "At a charge of +3, it has 5 S at 2.35 to 2.64 Å and 1 Tb at 2.70 Å, and one Tb atom has moved 1.2 Å away from it.", "In DD-RSH-CAM some of the charge is in a band at a charge of +2, so that state is left out.", "At a charge of +3, DD-RSH-CAM leaves a force of 0.8 eV/Å, net of any in the perfect cell, on an atom, so that state might gain up to some tenths of an eV by relaxing.", "No run was made at a charge of 0, so a deeper state there isn't ruled out. No run was made at a negative charge, since the search stops where PBEsol shows no level of the defect's own for more electrons, so such a state isn't ruled out.", "These further numbers aren't settled. A state at a charge of +2 isn't counted, since some of the charge is in a band. If it is counted, then by DD-RSH-CAM's own states, at +3 and +2, (+3/+2) lies 0.02 eV inside the conduction band. The energy of so spread an electron depends on the cell. At its one k-point, the perfect crystal's lowest empty level lies 0.85 eV above the conduction-band bottom, and the electron gains up to 0.36 eV by exchange with itself."]}, "run_times": {"this_property": ["Our DFT code, r²SCAN DFPT permittivity and Born charges with their ground state (6 atoms, 150 k-points, 600-point k-mesh for the field's response in a reduced basis, 1,568-point k-mesh for the sum of the electric susceptibility): 73 s on 4 vCPUs (AMD EPYC).", "Our DFT code, RPA@r²SCAN dielectric matrix at one q-point with its ground state (6 atoms, 4 k-points, 879 empty bands, 150 eV screening cutoff): 7 s on 4 vCPUs (AMD EPYC).", "Our DFT code, DD-RSH-CAM single point (6 atoms, 108 k-points): 20 s on 16 vCPUs (Intel Xeon).", "Our DFT code, r²SCAN single point (6 atoms, 100 k-points): 4 s on 4 vCPUs (AMD EPYC).", "Our DFT code, HSE06 single point (6 atoms, 108 k-points): 9 s on 16 vCPUs (AMD EPYC).", "Our DFT code, r²SCAN single point with band energies (6 atoms, 216 k-points, bands at 4 k-points): 4 s on 4 vCPUs (AMD EPYC).", "Our DFT code, r²SCAN DFPT Γ-point phonons, permittivity and Born charges with their ground state (6 atoms, 150 k-points, 600-point k-mesh for the field's response in a reduced basis, 1,568-point k-mesh for the sum of the electric susceptibility): 98 s on 4 vCPUs (AMD EPYC).", "pydefect, finite-size charge corrections, 10 runs: 2 to 3 s each on 4 vCPUs, summing to 23 s.", "Its runs, timed or not, include those on the perfect crystal, and the semilocal search for the defect's structures."]}}